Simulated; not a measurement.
{"series": "In on C's site in different crystals, at a charge of −1, as a scatterer of heat", "what_changes": "the host, in order of its own conductivity", "about": "These values are gathered from the members' own records, and the series may have further members that aren't given here. A pair of members is compared in the methods that have both. The methods disagree on it if two put it in opposite orders, each by more than any stated margin, and it's otherwise too close to tell if one is within that margin. Signs are counted likewise. A percentage is null where the mean size is within the margin. Agreement between methods doesn't show that they're right.", "quantities": [{"quantity": "the thermal resistivity that 1e20 defects per cm³ add at 300 K, in m K/kW", "methods_and_checks": ["Each value is from VASP's force constants in that method, our T-matrix for one defect, and phono3py's Boltzmann equation, with our own sum over the three lowest branches. HSE06 and PBEsol take part of their force constants from r²SCAN, so the three aren't independent. Scattering by free carriers is left out, and for dopants that give them the measured added resistivity is typically four times r²SCAN's. For other impurities r²SCAN's is typically off by a factor of 1.6, either way. Both missed our pass mark of 1.5. Defects nearly always lower the conductivity, so the tally of signs says little here."], "members": [{"member": "4H-SiC", "note": "It's at 2b (0.3333, 0.6667, 0.4381).", "r²SCAN": 5.31, "HSE06": 5.28, "PBEsol": 5.64}, {"member": "diamond", "r²SCAN": 1.78, "HSE06": 1.64, "PBEsol": 1.74}], "agreement": {"all methods": {"on_each_member's_sign": {"agree": 2, "disagree": 0}, "on_each_pair's_order": {"agree": 1, "disagree": 0}}, "HSE06 against r²SCAN": {"on_each_member's_sign": {"agree": 2, "disagree": 0}, "on_each_pair's_order": {"agree": 1, "disagree": 0}, "mean_difference": -0.085, "mean_absolute_difference_as_percent_of_the_mean_size": 2.4, "mean_absolute_difference_in_changes_between_members_as_percent_of_their_mean_size": 3.1}, "PBEsol against r²SCAN": {"on_each_member's_sign": {"agree": 2, "disagree": 0}, "on_each_pair's_order": {"agree": 1, "disagree": 0}, "mean_difference": 0.145, "mean_absolute_difference_as_percent_of_the_mean_size": 5.2, "mean_absolute_difference_in_changes_between_members_as_percent_of_their_mean_size": 10.5}}}, {"quantity": "the fall in the conductivity, as a mean over directions, at 300 K with 1e20 defects per cm³, in per cent", "methods_and_checks": ["Each value is from VASP's force constants in that method, our T-matrix for one defect, and phono3py's Boltzmann equation, with our own sum over the three lowest branches. HSE06 and PBEsol take part of their force constants from r²SCAN, so the three aren't independent. Scattering by free carriers is left out, and for dopants that give them the measured added resistivity is typically four times r²SCAN's. For other impurities r²SCAN's is typically off by a factor of 1.6, either way. Both missed our pass mark of 1.5. Defects nearly always lower the conductivity, so the tally of signs says little here."], "members": [{"member": "4H-SiC", "note": "It's at 2b (0.3333, 0.6667, 0.4381).", "r²SCAN": 68.6, "HSE06": 70.5, "PBEsol": 70.0}, {"member": "diamond", "r²SCAN": 80.1, "HSE06": 80.5, "PBEsol": 79.4}], "agreement": {"margin": 1.0, "all methods": {"on_each_member's_sign": {"agree": 2, "disagree": 0}, "on_each_pair's_order": {"agree": 1, "disagree": 0}}, "HSE06 against r²SCAN": {"on_each_member's_sign": {"agree": 2, "disagree": 0}, "on_each_pair's_order": {"agree": 1, "disagree": 0}, "mean_difference": 1.15, "mean_absolute_difference_as_percent_of_the_mean_size": 1.5, "mean_absolute_difference_in_changes_between_members_as_percent_of_their_mean_size": 13.0}, "PBEsol against r²SCAN": {"on_each_member's_sign": {"agree": 2, "disagree": 0}, "on_each_pair's_order": {"agree": 1, "disagree": 0}, "mean_difference": 0.35, "mean_absolute_difference_as_percent_of_the_mean_size": 1.4, "mean_absolute_difference_in_changes_between_members_as_percent_of_their_mean_size": 18.3}}}, {"quantity": "the guest's mean stiffness against being moved alone, as a change in per cent from that of the atom that it replaces", "methods_and_checks": ["Each value is from VASP's force constants in that method, our T-matrix for one defect, and phono3py's Boltzmann equation, with our own sum over the three lowest branches. HSE06 and PBEsol take part of their force constants from r²SCAN, so the three aren't independent. Scattering by free carriers is left out, and for dopants that give them the measured added resistivity is typically four times r²SCAN's. For other impurities r²SCAN's is typically off by a factor of 1.6, either way. Both missed our pass mark of 1.5."], "members": [{"member": "4H-SiC", "note": "It's at 2b (0.3333, 0.6667, 0.4381).", "r²SCAN": 0.0, "HSE06": -3.0, "PBEsol": -7.0}, {"member": "diamond", "r²SCAN": 3.0, "HSE06": 0.0, "PBEsol": 2.0}], "agreement": {"margin": 2.0, "all methods": {"on_each_member's_sign": {"agree": 0, "disagree": 0, "too_close_to_tell": 2}, "on_each_pair's_order": {"agree": 1, "disagree": 0}}, "HSE06 against r²SCAN": {"on_each_member's_sign": {"agree": 0, "disagree": 0, "too_close_to_tell": 2}, "on_each_pair's_order": {"agree": 1, "disagree": 0}, "mean_difference": -3.0, "mean_absolute_difference_as_percent_of_the_mean_size": null, "mean_absolute_difference_in_changes_between_members_as_percent_of_their_mean_size": 0.0}, "PBEsol against r²SCAN": {"on_each_member's_sign": {"agree": 0, "disagree": 0, "too_close_to_tell": 2}, "on_each_pair's_order": {"agree": 1, "disagree": 0}, "mean_difference": -4.0, "mean_absolute_difference_as_percent_of_the_mean_size": null, "mean_absolute_difference_in_changes_between_members_as_percent_of_their_mean_size": 200.0}}}]}